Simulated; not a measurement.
{"formula": "In4As3P", "space_group": "Pmm2", "property": "point defect", "of": {"defect": "Mg on In's site", "site": ["In", "1b", 0, 0.5, 0.0151]}, "method": {"name": "DD-RSH-CAM supercell at one k-point, with the atoms held where r²SCAN+rVV10 left them after a search in PBEsol, and corrected for its size", "program": "VASP 6.6.1, with our DFT code for the band gap and the permittivities, and pydefect 0.10.1 for the correction", "known_error": "Four deep acceptors' levels were 0.4 to 1.2 eV deeper than measured."}, "notes": ["Those differ slightly, which adds to the error of any difference between the runs, and can by itself fail a check.", "Only the nearest neighbours are listed, so longer bonds may be left out.", "A shallow level's depth isn't the hybrid's own, since the model takes its mass and permittivity from the study in r²SCAN."], "caution": "Some of these results are doubtful; see the notes after them.", "values": {"host_band_gap_eV": 0.7, "stable_charges": [0, -1], "transition_levels": [{"charges": "0/-1", "above_valence_band_eV": 0.02, "below_conduction_band_eV": 0.68, "kind": "shallow acceptor"}]}, "structure": {"cell": {"a": 4.264, "b": 8.531, "c": 6.032}, "sites": [["In", "1a", 0, 0, 0], ["In", "1b", 0, 0.5, 0.0151], ["In", "2h", 0.5, 0.2559, 0.4998], ["As", "1c", 0.5, 0, 0.2544], ["As", "2g", 0, 0.2536, 0.7538], ["P", "1d", 0.5, 0.5, 0.2532]], "relaxed_in": "r²SCAN+rVV10", "starting_structure": "a calculated one from the Materials Project"}, "ground_state": {"method": "r²SCAN+rVV10", "program": "our DFT code", "energy_above_hull_meV_per_atom": 2, "magnetic_order": "none"}, "notes_on_the_results": {"notes": ["Charges from +1 to −1 were calculated, in a supercell of 48 atoms whose images lie 10.4 Å apart. There, at one mean-value k-point, away from Γ, VASP relaxed ten defect structures with PBEsol, and then, with r²SCAN+rVV10, the best at each charge that the defect held. A relaxation stops, often at its first step in the second functional, once it is predicted to gain under 4 meV more in the first or 8 meV in the second, and that gain is counted. One that runs out of steps may have up to 50 meV left. The size correction (after Kumagai and Oba) uses a static permittivity of 13.7 to 14.4 by axis, from our DFT code's perturbation theory with r²SCAN. That functional gives this crystal a direct gap of only 0.36 eV, so the permittivity is a rough one, from a coarse k-mesh that avoids the points of high symmetry. Of three sites it is on the one that is lowest at a charge of −1, by 0.05 and 0.10 eV in PBEsol. Its other charges were started only there, and on another site its levels may differ.", "VASP then ran DD-RSH-CAM on two of the defect's structures and on the perfect cell, with the atoms held. Those are the states that were stable in r²SCAN or might become so, and the hybrid hasn't tested any other charge. The valence-band top is the perfect cell's highest level, moved by r²SCAN's step from its k-point to the true top, and the gap of 0.7 eV is DD-RSH-CAM's by our DFT code. DD-RSH-CAM's share of exact exchange falls from 100% at short range to 8% at long range, which is the inverse of the crystal's electronic permittivity, and is half way between at 0.4 Å.", "As the Fermi level rises through the gap, the defect's charge goes from 0 to −1. (0/−1) is shallow: no deeper state of its hole was found, and a hydrogen-like model with a calculated band mass of 0.26 free-electron masses binds it by roughly 0.018 eV. No positive state was found to be stable in the gap.", "Counting from the valence-band top, the study from r²SCAN+rVV10's energies, in HSE06's gap of 0.6 eV, has (0/−1) shallow, about 0.018 eV from the valence-band top by a hydrogen-like model.", "At a charge of −1, it has 2 P at 2.51 Å and 2 As at 2.58 Å, where In had 2 P at 2.57 Å and 2 As at 2.63 Å.", "In DD-RSH-CAM some of the charge is in a band at a charge of 0, so that state is left out.", "These further numbers aren't settled. A state at a charge of 0 isn't counted, since some of the charge is in a band. If it is counted, then by DD-RSH-CAM's own states, at 0 and −1, (0/−1) lies 0.16 eV inside the valence band. The energy of so spread a hole depends on the cell. At its one k-point, the perfect crystal's highest filled level lies 0.46 eV below the valence-band top, and the hole gains up to 0.14 eV by exchange with itself.", "The remaining notes are on the crystal's structure and ground state.", "In r²SCAN+rVV10, a gap as narrow as this crystal's is often half the real one, or less."]}, "run_times": {"this_property": ["Our DFT code, r²SCAN DFPT permittivity and Born charges with their ground state (8 atoms, 180 k-points, further k-points of its own for the field's response): 1.7 min on 16 vCPUs (Intel Xeon).", "Our DFT code, RPA@r²SCAN dielectric matrix at one q-point with its ground state (8 atoms, 4 k-points, 915 empty bands, 150 eV screening cutoff): 20 s on 16 vCPUs (AMD EPYC).", "Our DFT code, DD-RSH-CAM single point (8 atoms, 108 k-points): 68 s on 16 vCPUs (AMD EPYC).", "Our DFT code, DD-RSH-CAM's screened stand-in single point with band energies (8 atoms, 108 k-points, bands at 3 k-points): 2.6 min on 16 vCPUs (AMD EPYC).", "Our DFT code, r²SCAN single point, 2 runs (8 atoms): 10 s (54 k-points) and 20 s (180 k-points) on 4 vCPUs (AMD EPYC).", "Our DFT code, r²SCAN single point with band energies (8 atoms, 108 k-points, bands at 135 k-points): 10 s on 16 vCPUs (AMD EPYC).", "Our DFT code, r²SCAN single point with band energies, 3 runs (8 atoms, 108 k-points): from 10 s (bands at 4 k-points) to 14 s (bands at 17 k-points) on 4 vCPUs (AMD EPYC), summing to 35 s.", "Our DFT code, HSE06 single point with band energies (8 atoms, 108 k-points, bands at 3 k-points): 2.3 min on 16 vCPUs (AMD EPYC).", "Our DFT code, r²SCAN DFPT permittivity and Born charges with their ground state (8 atoms, 54 k-points): 87 s on 16 vCPUs (AMD EPYC).", "Our DFT code, r²SCAN DFPT Γ-point phonons with their ground state (8 atoms, 54 k-points): 7.7 min on 16 vCPUs (AMD EPYC).", "pydefect, finite-size charge corrections, 10 runs: 2 to 3 s each on 4 vCPUs (AMD EPYC), summing to 25 s.", "Its runs, timed or not, include those on the perfect crystal, and the semilocal search for the defect's structures."]}}